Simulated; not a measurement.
{"title": "Diffusion of Mo through Ni₂Al₃, by Al vacancies", "series": ["Guests in Ni₂Al₃, on the Al site", "Mo in intermetallic compounds, on a host atom's site"], "method": "Plane-wave PAW DFT in our DFT code, in a neutral periodic cell of the ideal crystal, of fixed size, at 0 K, with no zero-point energy or spin–orbit coupling. The learned potential PET-MAD-S 1.6 proposed starting structures, and gives none of the values. r²SCAN relaxed them with quicker settings: a 2×2×2 k-mesh, a smearing of 0.2 eV, coarser grids, larger cores for a host's late metals, and plane waves that fade out around 390 eV. r²SCAN's energies are single points at those structures, on a 6×6×6 mesh (interpolated from a coarser one) with that cutoff at 510 eV and a search for lower electronic and magnetic states, and are extrapolated from a smearing of 0.1 eV to none. PBEsol, RPBE and optB86b-vdW gave single points on the coarse mesh, with spin only where r²SCAN has moments and with those structures stretched to each one's own lattice, and take r²SCAN's correction for the mesh.", "search": "The potential found 27 forms and tried 79 paths between them. r²SCAN then made 19 relaxations, screened the saddles that could matter by single points, and made 7 climbing-image elastic bands, from bent starts. No saddle's vibrations were calculated. The search allows one vacancy, within 5.2 Å of the guest, and at most one host atom on a wrong site, so it leaves out clusters of vacancies. This is diffusion through the perfect lattice, while in a real film grain boundaries are often much faster.", "definitions": "The migration barrier is the highest saddle of the lowest path found on which the guest can travel without end, over the defect's lowest form. The pair has to travel as a whole, so the vacancy must also get round the guest, or leave it and come back. A binding energy is positive where the two attract. The activation energies are the highest saddle over the lone guest on its site, with and without the cost of making the vacancy, and hold at low temperature while few guests are paired. But where a vacancy costs less than the binding energy, most guests on these sites are paired in equilibrium, so the one with equilibrium vacancies counts from the pair, and equals the migration barrier. Clusters aren't allowed for. A guest that prefers another sort of site has to pay that difference too. A removed host atom goes to a reservoir at either of two limits. Each is where the host meets that pure element (face-centred cubic Ni; face-centred cubic Al) or, if that comes first, where the other element's vacancies cost nothing. Each method has its own limits, which are named as in r²SCAN. These are outer bounds, which ignore antisites, the host's other compounds and any that the guest would form. A relaxation volume is by how much the defect would swell the crystal at a fixed shape (which the bulk modulus also assumes), and directions are on the conventional cell's three axes.", "known_errors": "Against measurements, the main method's activation energies with equilibrium vacancies, taken at a pure element's chemical potential or midway between the two and not at these records' narrower limits, were 51% off on average (2.25 eV, and at worst 101% too high, for Mo in MoSi₂) for 10 cases in TiC, ZrC, NbC, NiAl, MoSi₂, TiSi₂, CoSi₂ and TiN, and 9 were too high. That misses our mark for the values. The other functionals erred alike. The cell's size and the search's limits explain a part. The rest, which wasn't tested, is probably that real samples are off stoichiometry, and diffuse by clusters of defects or along boundaries. So diffusion in a real film may be many decades faster. The barrier wasn't checked apart from the other terms. In tests, a final mesh 1.6 times as dense moved 9 barriers by 0.01 eV on average (0.4% of their size, and 0.03 eV at most), and 21 vacancies' formation energies by 0.03 eV on average (1.4% of their size, and 0.13 eV at most). Cells of twice the size moved 14 barriers by 0.09 eV on average (3.0% of their size, and 0.39 eV at most), and 12 vacancies' formation energies by 0.07 eV on average (2.3% of their size, and 0.29 eV at most). VASP in our DFT code's place moved 7 barriers by 0.01 eV on average (0.3% of their size, and 0.02 eV at most), and 4 vacancies' formation energies by 0.01 eV on average (0.3% of their size, and 0.02 eV at most). The search can miss a lower path or form. Of 53 routes that a test searched again, twice as hard and with other potentials, 4 ended with a saddle or a resting form over 0.1 eV lower, and 2 with one that much higher, by up to 23% of the barrier. Binding energies are less sure in proportion. The denser mesh moved 7 of them by 0.03 eV on average (9% of their size, and 0.06 eV at most), and the larger cells moved 10 by 0.04 eV (10%, and 0.14 eV at most).", "host": {"name": "Ni₂Al₃", "structure": "Ni₂Al₃ type", "space_group": "P-3m1 (164)", "r²SCAN lattice constants, Å": [4.005, 4.005, 4.869], "r²SCAN bulk modulus, GPa": 145, "supercell": "90 sites, at least 11.96 Å from their images", "formation energy, eV per atom": {"r²SCAN": -0.64, "PBEsol": -0.62, "RPBE": -0.6, "optB86b-vdW": -0.62}, "r²SCAN mean Bader charges, e": {"Ni": -2.75, "Al": 1.83}, "r²SCAN chemical potentials, in eV from the pure elements'": {"Ni-rich": {"Ni": 0.0, "Al": -1.06}, "Al-rich": {"Ni": -1.6, "Al": 0.0}}}, "values": {"vacancy's formation energy, eV": {"against pure Al": {"r²SCAN": 3.22, "PBEsol": 3.15, "RPBE": 2.77, "optB86b-vdW": 2.96}, "Ni-rich": {"r²SCAN": 2.15, "PBEsol": 2.12, "RPBE": 1.78, "optB86b-vdW": 1.93}, "Al-rich": {"r²SCAN": 3.22, "PBEsol": 3.15, "RPBE": 2.77, "optB86b-vdW": 2.96}}, "activation energy with equilibrium vacancies, eV": {"Ni-rich": {"r²SCAN": 2.89, "PBEsol": 2.87, "RPBE": 2.59, "optB86b-vdW": 2.69}, "Al-rich": {"r²SCAN": 3.95, "PBEsol": 3.9, "RPBE": 3.58, "optB86b-vdW": 3.72}}, "binding energy of the lowest pair, eV": {"r²SCAN": 0.18, "RPBE": 0.05}, "activation energy at a fixed concentration of vacancies, eV": {"r²SCAN": 0.74, "PBEsol": 0.75, "RPBE": 0.81, "optB86b-vdW": 0.76}, "the path's highest hop that moves the guest": {"in which": "the guest moves 2.36 Å", "its top over the lowest pair, eV": {"optB86b-vdW": 0.97}}, "directions": "That barrier is for travel within the (0 0 1) plane or any equivalent. A vacancy that goes further than 5.2 Å from the guest wasn't tried, and might open more directions at that barrier.", "migration barrier in all three dimensions (an upper bound), eV": {"r²SCAN": 1.37, "PBEsol": 1.23, "RPBE": 1.08, "optB86b-vdW": 1.17}}, "the lowest form, in r²SCAN": {"form": "The guest is on a site of Al, 0.19 Å from its centre. Empty site: Al (2.5 Å from the guest).", "guest's nearest atoms' distances, Å": {"Ni": [2.39, 2.4, 2.52, 2.54, 2.54], "Al": [2.79, 2.79, 2.89, 2.89, 3.02]}, "guest's Bader charge, e": 0.51, "guest's Bader volume, Å³": 17.8, "guest's moment, μB": 0.0, "relaxation volume, Å³": -2.4, "atoms around the guest (x y z from it, Å)": "Ni 0.20 -0.11 2.38; Ni -1.82 1.05 -1.16; Ni 0.16 -0.09 -2.52; Ni 0.12 -2.32 -1.02; Ni 2.07 1.05 -1.02; Al 0.17 -2.42 1.40; Al 2.18 1.06 1.40; Al 0.15 2.25 -1.80; Al -1.88 -1.25 -1.80; Al 2.15 -1.24 -1.72"}, "the highest saddle, in r²SCAN": {"on a hop in which": "the guest moves 2.36 Å", "guest's nearest atoms' distances, Å": {"Ni": [2.32, 2.32]}, "guest's Bader charge, e": 0.56, "guest's Bader volume, Å³": 19.8, "guest's moment, μB": 1.59, "relaxation volume, Å³": -3.4}, "path": {"about": "Energies here are r²SCAN's with the quicker settings, over form A, which is the lowest with the final ones. These hops can be repeated without end, and each round advances the guest by 2.0 Å along [0 1 0] on average.", "forms": {"A": {"energy, eV": 0.0, "form": "The guest is on a site of Al, 0.19 Å from its centre. Empty site: Al (2.5 Å from the guest)."}, "B": {"energy, eV": 0.1, "form": "The guest is on a site of Al, 0.03 Å from its centre. Empty site: Al (4.0 Å from the guest)."}, "C": {"energy, eV": 0.21, "form": "The guest is on a site of Al, 0.01 Å from its centre. Empty site: Al (4.8 Å from the guest)."}}, "hops": [{"from": "A", "to": "B", "in which": "an atom of Al moves 2.4 Å", "top, eV": 0.76}, {"from": "B", "to": "C", "in which": "an atom of Al moves 2.31 Å", "top, eV": 0.74}, {"from": "C", "to": "B", "in which": "an atom of Al moves 2.31 Å", "top, eV": 0.74}, {"from": "B", "to": "A", "in which": "an atom of Al moves 2.4 Å", "top, eV": 0.76}, {"from": "A", "to": "A", "in which": "the guest moves 2.36 Å"}]}, "run_times": ["r²SCAN relaxation of the perfect supercell, in our DFT code (90 atoms): 26 s on 16 vCPUs (AMD EPYC).", "r²SCAN single points at the full cutoff, on the fine mesh with a search for lower electronic states, and on the coarse mesh, in our DFT code, 11 runs (89 to 90 atoms): 22 to 45 s each on one H100.", "single points in PBEsol, RPBE, optB86b-vdW, in our DFT code, 4 runs (89 to 90 atoms): 9 to 82 s each on one H100.", "relaxations of a reference crystal or molecule in each functional, in our DFT code, 8 runs (1 to 5 atoms): 6 to 34 s each on 8 vCPUs (AMD EPYC, Intel Xeon).", "a search for forms and paths with the learned potential PET-MAD-S 1.6, which only proposes structures (89 atoms): 625 s on 8 vCPUs (Intel Xeon).", "a stretch of the search for the lowest path, which is many r²SCAN relaxations and elastic bands, in our DFT code (89 atoms): 215 s on one H100.", "a search for single sites' forms with the learned potential PET-MAD-S 1.6, which only proposes structures, 2 runs (89 to 90 atoms): 113 to 449 s each on 4 vCPUs (AMD EPYC).", "r²SCAN relaxations of one site, in our DFT code, 2 runs (89 to 90 atoms): 204 to 208 s each on 8 vCPUs (AMD EPYC, AMD EPYC 9755)."]}